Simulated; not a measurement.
{"formula": "Ba3SnGe2O8", "space_group": "P-3m1", "property": "spin–orbit splittings at the band edges", "method": {"name": "r²SCAN with spin–orbit coupling", "program": "dft", "known_error": "In our tests on 11 semiconductors with no atom heavier than tellurium, r²SCAN's split-off energies were typically 5% under the measured ones (in Carrier and Wei, arXiv:cond-mat/0403409), while its gaps are usually too narrow, and its spin splittings have had only one test against measurement (Sakano et al., arXiv:1205.3005)."}, "notes": ["The bands, and so the gap, were made self-consistent with spin–orbit coupling, with no atom moved.", "The crystal has an inversion, which with time reversal keeps every level twofold, so no band's spins are split.", "The remaining notes are on the crystal's structure and ground state.", "The gap in r²SCAN is typically 20 to 30% too narrow, by our tests.", "With spin–orbit coupling a gap in r²SCAN is usually too narrow, so it needn't be nearer the real one than the gap without."], "values": {"r²SCAN_gap_without_the_coupling_eV": 2.87, "r²SCAN_gap_with_the_coupling_eV": 2.75, "valence_top_at": "K", "conduction_bottom_at": "Γ", "valence_spin_splitting_meV": 0, "valence_spin_splitting_coefficient_α_eV_Å": 0, "conduction_spin_splitting_meV": 0, "conduction_spin_splitting_coefficient_α_eV_Å": 0}, "structure": {"cell": {"a": 5.957, "c": 7.64}, "sites": [["Ba", "1a", 0, 0, 0], ["Ba", "2d", "1/3", "2/3", 0.3379], ["Sn", "1b", 0, 0, 0.5], ["Ge", "2d", "1/3", "2/3", 0.7967], ["O", "2d", "1/3", "2/3", 0.0225], ["O", "6i", 0.1753, 0.8247, 0.7051]], "relaxed_in": "r²SCAN", "starting_structure": "a calculated one from the Alexandria database"}, "ground_state": {"method": "r²SCAN", "program": "dft", "energy_above_hull_meV_per_atom": 122, "magnetic_order": "none"}, "notes_on_the_results": {"notes": ["Without the coupling, the conduction edge at Γ has three levels within 323 meV. With it, the second pair of levels there lies 206 meV higher than the first, and the third 463 meV higher. The closest fit to one threefold level has a split-off energy of 252 meV. That doesn't count as a value, since levels so far apart may be unrelated, and fit by chance.", "Without the coupling, the valence edge isn't a threefold level that lies clear of the other bands, so it gets no split-off energy."]}, "run_times": {"this_property": ["r²SCAN+SOC single point with band energies (14 atoms, 36 k-points, with a search for the band edges over many further k-points): 14 s on 16 vCPUs (AMD EPYC)."]}}